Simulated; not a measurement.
{"material": "amorphous Ti₀.₉Sc₀.₁O₁.₉₅ on GaAs", "family": "amorphous insulators on silicon, germanium and other cubic channels", "design": {"channel": "GaAs", "host": "Ti", "guest": "Sc", "share": 0.1, "nitrogen": 0}, "what": "one cell of amorphous Ti₀.₉Sc₀.₁O₁.₉₅", "formula": "Sc4Ti32O70", "method": "Quenched from the melt with the learned potential PET-MAD, which also gave the vibrations, and relaxed with its cell in r²SCAN (our DFT code). The gap with vibrations is from one snapshot, so its difference from the gap at rest is noisy. A gap is at Γ. It passes over one filled level for every 20 anions, and up to as many empty ones that are spread over fewer than ten atoms. Our DFT code is version 0.2.0, and VASP is version 6.6.1, in our patched build r10. PET-MAD gives forces in two ways, as the gradient of its energy and by a quicker direct prediction, which needn't agree with it. This cell was quenched with the gradient, and the glasses in the method's own check against measurements with the direct forces. The optical permittivity is from r²SCAN in VASP.", "check_against_measurements": {"summary": "This method failed its check, against internal photoemission from one group on 12 channels and photoemission from seven groups on silicon. Between channels, a change in the insulator's conduction edge over the channel's valence edge was 0.68 eV off (root mean square), where 0.5 was allowed and predicting no change gives 0.70. A change of insulator was 0.69 eV off for electrons, against 0.64, and 0.87 for holes, against 0.92. Without silica, both were about twice as far off as predicting no change. Against internal photoemission, the conduction edges of insulators other than silica lay 0.5 eV too low on silicon, on average, and 0.5 eV too high on germanium. Barriers for holes were 0.7 eV too high on average, and Al₂O₃'s and HfO₂'s on silicon 0.9 to 2.3 eV too high. Nine of the alloy channels weren't compared, SiGe among them. The channel's gap, which the barrier for electrons subtracts, is unchecked, as are the density, the permittivity and the bonds.", "properties": {}}, "caveats": ["By our own rule, a cell is partly crystallised if its cations' strongest Bragg peak is over half a perfect crystal's. Glassy ones have 0.15 to 0.4 of it, and some lie between.", "The hybrid's gaps of these glasses can miss those of real films by about 2 eV either way. Silica's is 9.9 eV against a measured 8.9 (Afanas'ev and Stesmans, 2000)."], "quench_ps": 14.4, "partly_crystallised": false, "density_g_cm3": 3.262, "optical_permittivity_zz": 4.425, "gap_ev": {"r2scan": 3.345, "hse06": 4.538, "dielectric_dependent_pbe0": 5.072, "dielectric_dependent_pbe0_with_vibrations": 4.776}, "cations": {"Sc": {"anions_around": 5.5, "median_bond_angstrom": 2.075}, "Ti": {"anions_around": 5.219, "median_bond_angstrom": 1.911}}, "largest_force_left_ev_angstrom": 0.04, "structure_from_learned_potential": {"lattice_angstrom": [[11.239, 0.0, 0.0], [0.0, 11.239, 0.0], [0.0, 0.0, 11.239]], "sites_fractional": [["O", 0.9495, 0.8589, 0.3465], ["Sc", 0.7264, 0.9373, 0.8611], ["Ti", 0.9531, 0.0331, 0.3268], ["Ti", 0.9705, 0.8061, 0.6844], ["Ti", 0.8847, 0.0911, 0.6554], ["Ti", 0.6491, 0.4743, 0.7158], ["O", 0.635, 0.845, 0.7307], ["O", 0.5005, 0.1851, 0.1396], ["O", 0.36, 0.6903, 0.5298], ["O", 0.4124, 0.9619, 0.6643], ["O", 0.3132, 0.2391, 0.0469], ["O", 0.3264, 0.4486, 0.7628], ["O", 0.6413, 0.8781, 0.5056], ["Ti", 0.2471, 0.9596, 0.2857], ["O", 0.1874, 0.6024, 0.8521], ["Ti", 0.8562, 0.377, 0.5297], ["Sc", 0.7455, 0.6378, 0.5273], ["Ti", 0.37, 0.3578, 0.6361], ["Sc", 0.733, 0.4424, 0.0622], ["Ti", 0.4287, 0.2349, 0.2837], ["O", 0.9722, 0.9693, 0.1469], ["O", 0.8767, 0.9283, 0.734], ["O", 0.3407, 0.3708, 0.2474], ["O", 0.8798, 0.0187, 0.4925], ["O", 0.383, 0.9259, 0.1611], ["Ti", 0.7857, 0.8772, 0.4348], ["Ti", 0.1893, 0.6378, 0.2365], ["O", 0.7241, 0.3147, 0.4753], ["O", 0.0385, 0.0958, 0.6903], ["Ti", 0.5961, 0.7014, 0.8197], ["O", 0.1624, 0.8107, 0.2276], ["O", 0.9986, 0.6398, 0.2562], ["O", 0.5113, 0.233, 0.4182], ["O", 0.571, 0.7757, 0.175], ["O", 0.3889, 0.0228, 0.9393], ["Ti", 0.4106, 0.1023, 0.7938], ["O", 0.7515, 0.7505, 0.8965], ["Ti", 0.6632, 0.2021, 0.8453], ["Ti", 0.0689, 0.0236, 0.0202], ["O", 0.6232, 0.6317, 0.6615], ["O", 0.107, 0.0399, 0.3419], ["O", 0.0116, 0.3655, 0.4243], ["O", 0.4522, 0.6317, 0.056], ["Ti", 0.4839, 0.314, 0.0226], ["Ti", 0.3706, 0.5834, 0.4167], ["O", 0.1018, 0.3185, 0.1711], ["O", 0.1233, 0.8307, 0.6444], ["O", 0.0888, 0.5318, 0.61], ["O", 0.0402, 0.726, 0.0412], ["Ti", 0.2456, 0.3757, 0.1174], ["O", 0.4383, 0.2078, 0.6464], ["O", 0.7589, 0.7224, 0.3614], ["O", 0.7132, 0.9618, 0.039], ["O", 0.7535, 0.9567, 0.2922], ["O", 0.2963, 0.9096, 0.4213], ["O", 0.3495, 0.6587, 0.2646], ["O", 0.5369, 0.8242, 0.9349], ["Ti", 0.3614, 0.0774, 0.085], ["O", 0.325, 0.4328, 0.4911], ["Ti", 0.8831, 0.6854, 0.9643], ["Ti", 0.8396, 0.5961, 0.2775], ["O", 0.7991, 0.1153, 0.8136], ["O", 0.5263, 0.5606, 0.3589], ["O", 0.6584, 0.0997, 0.5886], ["Ti", 0.1473, 0.437, 0.4972], ["O", 0.0794, 0.3647, 0.8311], ["O", 0.9825, 0.7152, 0.8224], ["O", 0.5549, 0.4328, 0.1237], ["O", 0.4387, 0.6519, 0.8152], ["O", 0.5839, 0.0514, 0.7998], ["O", 0.3656, 0.4337, 0.9903], ["Ti", 0.16, 0.4704, 0.7498], ["Ti", 0.7113, 0.8663, 0.1611], ["Ti", 0.1348, 0.7556, 0.9182], ["O", 0.7026, 0.5828, 0.1777], ["O", 0.2893, 0.7541, 0.9807], ["O", 0.4852, 0.2363, 0.8742], ["O", 0.1072, 0.915, 0.9069], ["O", 0.6736, 0.3026, 0.7237], ["O", 0.8613, 0.4252, 0.1982], ["O", 0.7979, 0.4903, 0.6385], ["O", 0.896, 0.253, 0.6228], ["O", 0.0431, 0.1547, 0.934], ["O", 0.638, 0.5322, 0.8647], ["Ti", 0.3452, 0.5878, 0.9251], ["Ti", 0.4424, 0.8017, 0.0566], ["Sc", 0.2899, 0.8442, 0.582], ["Ti", 0.9946, 0.8059, 0.2032], ["O", 0.198, 0.0428, 0.1084], ["O", 0.8669, 0.7592, 0.5647], ["O", 0.1887, 0.5559, 0.3793], ["O", 0.9068, 0.1824, 0.275], ["O", 0.526, 0.4155, 0.6111], ["O", 0.6692, 0.2907, 0.9838], ["Ti", 0.9714, 0.3256, 0.2619], ["Ti", 0.5756, 0.9604, 0.6358], ["O", 0.1895, 0.3315, 0.6263], ["O", 0.8598, 0.5359, 0.9763], ["Ti", 0.5959, 0.2466, 0.5565], ["O", 0.1993, 0.5389, 0.1118], ["Ti", 0.1063, 0.2033, 0.7926], ["Ti", 0.5405, 0.5924, 0.199], ["O", 0.2574, 0.1554, 0.7939], ["O", 0.835, 0.52, 0.4177], ["O", 0.3298, 0.1135, 0.2814], ["O", 0.8398, 0.7609, 0.128]]}, "structure_after_r2scan": {"lattice_angstrom": [[11.355, -0.133, 0.192], [-0.133, 11.397, -0.283], [0.192, -0.283, 11.149]], "sites_fractional": [["O", 0.9492, 0.8591, 0.3485], ["Sc", 0.7288, 0.943, 0.8577], ["Ti", 0.9531, 0.0315, 0.3314], ["Ti", 0.9757, 0.8118, 0.6918], ["Ti", 0.8919, 0.0935, 0.6552], ["Ti", 0.6476, 0.4752, 0.7146], ["O", 0.6285, 0.8466, 0.7374], ["O", 0.4983, 0.191, 0.1368], ["O", 0.3587, 0.7043, 0.5301], ["O", 0.4115, 0.9687, 0.663], ["O", 0.3145, 0.2386, 0.0515], ["O", 0.3246, 0.4432, 0.7638], ["O", 0.6459, 0.8721, 0.5118], ["Ti", 0.2444, 0.9645, 0.2848], ["O", 0.1874, 0.5931, 0.8535], ["Ti", 0.8574, 0.3711, 0.5302], ["Sc", 0.7661, 0.6333, 0.5398], ["Ti", 0.3706, 0.3636, 0.6262], ["Sc", 0.7421, 0.4352, 0.0632], ["Ti", 0.4221, 0.2424, 0.2827], ["O", 0.9745, 0.9634, 0.1509], ["O", 0.8843, 0.9333, 0.7454], ["O", 0.3393, 0.3763, 0.2494], ["O", 0.8762, 0.0162, 0.4969], ["O", 0.3811, 0.9309, 0.1584], ["Ti", 0.7874, 0.8681, 0.4352], ["Ti", 0.1842, 0.6429, 0.2402], ["O", 0.7275, 0.3085, 0.4719], ["O", 0.0438, 0.1024, 0.6911], ["Ti", 0.5958, 0.7036, 0.8213], ["O", 0.156, 0.8144, 0.2247], ["O", 0.9942, 0.6416, 0.2544], ["O", 0.5034, 0.2505, 0.4157], ["O", 0.5752, 0.7722, 0.1755], ["O", 0.3875, 0.0307, 0.9315], ["Ti", 0.4079, 0.1097, 0.7872], ["O", 0.7495, 0.7523, 0.8925], ["Ti", 0.6617, 0.2069, 0.8353], ["Ti", 0.0728, 0.0145, 0.0253], ["O", 0.6314, 0.6303, 0.6625], ["O", 0.1045, 0.0422, 0.3455], ["O", 0.0145, 0.3638, 0.4215], ["O", 0.4491, 0.6259, 0.0611], ["Ti", 0.4812, 0.3156, 0.0219], ["Ti", 0.3623, 0.5972, 0.4116], ["O", 0.1026, 0.3157, 0.1703], ["O", 0.1258, 0.838, 0.6447], ["O", 0.0897, 0.5256, 0.617], ["O", 0.0365, 0.7172, 0.0383], ["Ti", 0.2469, 0.3778, 0.1206], ["O", 0.4322, 0.2153, 0.6447], ["O", 0.7665, 0.7091, 0.3735], ["O", 0.7195, 0.9651, 0.0372], ["O", 0.7541, 0.9436, 0.2949], ["O", 0.2916, 0.9169, 0.4182], ["O", 0.3366, 0.6806, 0.2703], ["O", 0.5299, 0.8212, 0.9456], ["Ti", 0.3616, 0.0792, 0.0819], ["O", 0.3254, 0.4507, 0.4896], ["Ti", 0.8782, 0.6861, 0.9579], ["Ti", 0.8437, 0.5832, 0.2825], ["O", 0.7968, 0.1214, 0.8005], ["O", 0.5136, 0.5678, 0.3452], ["O", 0.6345, 0.0987, 0.5747], ["Ti", 0.1506, 0.4386, 0.4944], ["O", 0.0797, 0.3544, 0.8337], ["O", 0.9854, 0.7141, 0.8203], ["O", 0.56, 0.4359, 0.1138], ["O", 0.4392, 0.6457, 0.8186], ["O", 0.5846, 0.0546, 0.7966], ["O", 0.3646, 0.4287, 0.9906], ["Ti", 0.1598, 0.4586, 0.7485], ["Ti", 0.7129, 0.8668, 0.1533], ["Ti", 0.1383, 0.7455, 0.9195], ["O", 0.7124, 0.5785, 0.1801], ["O", 0.2875, 0.7439, 0.9883], ["O", 0.4877, 0.2407, 0.8704], ["O", 0.1156, 0.9047, 0.9103], ["O", 0.6693, 0.3042, 0.7145], ["O", 0.8652, 0.4174, 0.1963], ["O", 0.8028, 0.4867, 0.6438], ["O", 0.8977, 0.2482, 0.6145], ["O", 0.0372, 0.1432, 0.9484], ["O", 0.6313, 0.5361, 0.863], ["Ti", 0.3445, 0.5811, 0.927], ["Ti", 0.4384, 0.7942, 0.0692], ["Sc", 0.2878, 0.856, 0.5787], ["Ti", 0.9923, 0.8033, 0.2005], ["O", 0.1997, 0.0429, 0.1103], ["O", 0.8757, 0.7645, 0.5712], ["O", 0.1841, 0.5604, 0.3797], ["O", 0.9097, 0.1758, 0.2775], ["O", 0.5272, 0.4178, 0.608], ["O", 0.6751, 0.2887, 0.9778], ["Ti", 0.971, 0.3193, 0.2611], ["Ti", 0.5739, 0.9592, 0.6385], ["O", 0.1946, 0.3344, 0.614], ["O", 0.8526, 0.5378, 0.9673], ["Ti", 0.592, 0.2472, 0.5512], ["O", 0.202, 0.5376, 0.1158], ["Ti", 0.1049, 0.1945, 0.8108], ["Ti", 0.5499, 0.5944, 0.1912], ["O", 0.2564, 0.1555, 0.7991], ["O", 0.8436, 0.5116, 0.4221], ["O", 0.3258, 0.1192, 0.2844], ["O", 0.8384, 0.7646, 0.1206]]}, "run_times": ["r²SCAN and HSE06 on the channel's crystal in our DFT code (8 atoms): 46 s on 16 vCPUs (Intel Xeon).", "melt and quench of the insulator on the channel with PET-MAD, 10 runs (230 atoms): 1,142 to 4,284 s each on 16 vCPUs (AMD EPYC).", "r²SCAN relaxation of the stack in our DFT code, 10 runs (230 atoms): 232 to 884 s each on 16 vCPUs (AMD EPYC, Intel Xeon).", "melt, quench and vibrations of the glass with PET-MAD, on its energy's gradient, 6 runs (106 atoms): 3,785 to 3,989 s each on 4 vCPUs (AMD EPYC).", "r²SCAN relaxation of the glass in our DFT code, 6 runs (106 atoms): 157 to 917 s each on 16 vCPUs (AMD EPYC, Intel Xeon).", "levels of the glass in our DFT code, once with HSE06 and twice with dielectric-dependent PBE0, 6 runs (106 atoms): 268 to 999 s each on 16 vCPUs (AMD EPYC, Intel Xeon)."]}